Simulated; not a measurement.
{"property": "adsorption energy beyond DFT", "adsorbate": "EtOH", "adsorbate_name": "ethanol", "adsorbate_formula": "C2H6O", "surface": "bare monoclinic HfO₂(001)", "series": ["Adsorption of water and the alcohols, ROH, on bare monoclinic HfO₂(001), changing the group R", "Adsorption of ethyl compounds, EtX, on bare monoclinic HfO₂(001), changing the head group X", "Adsorption of EtOH on bare HfO₂, changing its form and face", "Adsorption of EtOH on monoclinic HfO₂(001), changing how the surface is ended"], "definition": "The energy of the slab with one adsorbate, less those of the relaxed clean slab and the free adsorbate, so that a negative one means binding. It has no zero-point, thermal or spin–orbit term.", "slab": "The slab was cut from the bulk crystal, with 4 trilayers, of which the lowest is held. Its back is bare and relaxed. Its cell has 64 O and 32 Hf, and one adsorbate on one side, which is 0.95 per nm².", "structures": "A value beyond DFT is from single points on r²SCAN+rVV10's lattice and structures, and not at its own minimum. The structure with the adsorbate is the lowest found in which it stays whole, from poses that learned potentials proposed. Its O is bonded to 2 Hf of the surface. It donates 1 hydrogen bond.", "methods": {"RPA": "Exact exchange and the RPA's correlation on PBEsol's orbitals, with PAW, cutoffs of 570 eV for the orbitals and 200 eV for the response, and the DFT code's own corrections for that cutoff and for the mesh. It takes the whole slab, without spin, in a cell 24 Å high, with the Γ point, and the free adsorbate in a box. rSE adds renormalised single excitations.", "the functionals": "Plane-wave PAW DFT, with a dipole correction and Gaussian smearing of 0.01 eV, extrapolated to none. r²SCAN+rVV10 relaxed the slabs at a cutoff of 570 eV with the Γ point. rev-vdW-DF2, RPBE-D3, HSE06-D3 and ωB97M-V are self-consistent single points on those structures, at 510 eV (570 for ωB97M-V). D3 is the dftd3 library's, with zero damping for RPBE and Becke–Johnson damping for HSE06. The free adsorbate is in a box, at Γ, relaxed from a conformer that the learned potential OrbMol chose. The DFT code's cutoffs are the middle of a smooth edge, and its single points have its search for lower electronic states. The slab's runs have no spin, and that with the adsorbate was tested for a magnetic state."}, "known_errors": {"beyond DFT": "This sort of face and adsorbate is unchecked against measurements. Against 13 measured energies of small molecules on bare TiO₂, RPA+rSE erred by 0.23 eV (29%) on average, nearly all by binding too strongly, which missed our marks; RPA erred by 0.06 eV (8%) on average, which met our marks; r²SCAN+rVV10 erred by 0.14 eV (18%) in the same cases. rSE can overshoot in bonds to a metal with an empty d shell. In 76 adsorptions on covalent faces, mostly weak ones (with a median of 0.4 eV), correcting a cluster to CCSD(T) moved RPA+rSE by 0.03 eV (6%) on average, and the RPA alone lay 0.09 eV (17%) from the result. In tests of convergence alone, a finer mesh or a higher response cutoff moved the RPA by 0.01 eV (1%) on average.", "the functionals": "Against 25 measured energies of small molecules on bare MgO, TiO₂ and ZnO, r²SCAN+rVV10 passed our check. It missed them by 0.12 eV on average (20% of their mean), always binding too strongly, and changes between like cases by 0.08 eV (23%). The other methods' errors in the energies were 9% in rev-vdW-DF2, 17% in RPBE-D3, 24% in HSE06-D3 and 19% in ωB97M-V. In 76 adsorptions of molecules on silicon and, less often, its oxide and nitride, mostly weak ones, the mean differences from our values corrected to CCSD(T) were 8% (0.05 eV) for r²SCAN+rVV10, 10% for rev-vdW-DF2, 12% for ωB97M-V, 15% for RPBE-D3 and 17% for HSE06-D3. In 70 random cases, two searches that were at least as thorough as this one differed by over 0.05 eV in five (by up to 1.2 eV, or about 50%), and in a sixth only one of them found a minimum with the molecule whole. So a lower structure is missed in a few per cent or more. In 25 cases, 1.3 to 2 times the area moved the energy by 0.02 eV on average (1%), and 0.19 at most. In 27 cases on nine crystalline faces, a slab half as thick again moved it by 0.01 eV on average (1%) and 0.08 at most, but on rutile TiO₂(110) the thickness moved it by up to 0.3 eV (12%)."}, "notes": ["The energies here count from a higher, metastable form.", "In r²SCAN+rVV10 the search also met a lower product of a reaction, so the whole adsorbate is at best metastable."], "adsorption_energy_eV": {"RPA+rSE": -1.9, "RPA": -1.7, "r²SCAN+rVV10": -1.87, "rev-vdW-DF2": -1.62, "RPBE-D3": -1.35, "HSE06-D3": -1.77, "ωB97M-V": -1.88}, "agreement": "All the methods agree on the sign.", "parts_of_RPA+rSE_eV": {"without_correlation": -0.7, "RPA_correlation": -1.0, "single_excitations": -0.2}, "structure": {"about": "In Å, from the slab's nearest atom, with z along the outward normal.", "cell_ang": [[10.179, 0.0, 0.0], [0.0, 10.368, 0.0], [0.0, 0.0, 31.0]], "adsorbate": ["C -1.14 1.74 2.63", "C -0.42 2.88 1.95", "O 0.14 2.44 0.66", "H -0.48 0.89 2.80", "H -2.00 1.42 2.04", "H -1.51 2.10 3.60", "H -1.08 3.70 1.69", "H 0.42 3.25 2.54", "H 0.48 1.50 0.73"], "nearest_atoms_of_the_slab": ["O 0.00 0.00 0.00", "Hf 1.16 3.85 -0.87", "Hf -1.23 1.38 -1.09", "O -0.06 5.20 -0.02", "O -2.52 2.66 -0.28", "O 0.38 2.36 -2.08", "O 2.80 2.63 -0.33", "Hf 1.18 -1.29 -0.94", "O 2.45 -0.02 -1.70", "O 0.08 -0.32 -2.62"]}, "run_times": ["the RPA on PBEsol's orbitals, in the DFT code, 2 runs (96 to 105 atoms): 47 to 49 s each on one H200.", "the RPA on PBEsol's orbitals, for the free adsorbate, in the DFT code (9 atoms): 27 s on one H100."]}